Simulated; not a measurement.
{"formula": "Zr2CoAl3", "space_group": "P6_3/mmc", "property": "electric field gradients and quadrupole couplings", "method": {"name": "r²SCAN", "program": "dft", "known_error": "In our tests on 74 crystals, none a known magnet or with a U, 83 quadrupole couplings lay typically 10% from the measured ones, but small ones can be far off, and in four salts with nearly degenerate d orbitals Fe's Mössbauer splittings were mostly 1.6 to 3 times too large."}, "notes": ["The gradients are for atoms at rest. Vzz is the tensor's principal value of largest size. A coupling is the size of eQVzz/h, for the isotope's tabulated quadrupole moment Q (Stone, IAEA, INDC(NDS)-0833, 2021).", "The gradients are those of the magnetic state, whose order, uneven filling of the orbitals or slight distortion can give a site a gradient or an asymmetry that the structure's symmetry forbids. Where it makes a site's atoms differ, the largest is given. An NQR line leaves out the hyperfine field of that order, which would split it.", "The remaining notes are on the crystal's structure and ground state.", "r²SCAN puts the magnetic metals Cr, Fe and Co too low in energy beside many of their compounds, so one that has been made can seem unstable, most of all where that element is among its competing phases.", "r²SCAN can give a metal moments that are too large, or that the real one lacks, and can choose the wrong order."], "caution": "Some of these results are doubtful; see the notes after them.", "structure": {"cell": {"a": 5.264, "c": 8.305}, "sites": [["Zr", "4f", "1/3", "2/3", 0.0623], ["Co", "2a", 0, 0, 0], ["Al", "6h", 0.834, 0.668, 0.25]], "relaxed_in": "r²SCAN", "starting_structure": "a calculated one from the Alexandria database"}, "values": {"sites": {"Zr": {"Vzz_1e21_V_per_m2": 2.87, "asymmetry": 0.0, "isotope": "91Zr", "quadrupole_coupling_size_MHz": 12.2, "highest_NQR_line_MHz": 3.67}, "Co": {"Vzz_1e21_V_per_m2": 2.97, "asymmetry": 0.0, "isotope": "59Co", "quadrupole_coupling_size_MHz": 30.2, "highest_NQR_line_MHz": 6.47}, "Al": {"Vzz_1e21_V_per_m2": -1.53, "asymmetry": 0.39, "Vzz_axis": "along c", "isotope": "27Al", "quadrupole_coupling_size_MHz": 5.43, "highest_NQR_line_MHz": 1.58}}}, "ground_state": {"method": "r²SCAN", "program": "dft", "energy_above_hull_meV_per_atom": 3, "magnetic_order": "ferromagnetic"}, "notes_on_the_results": {"notes": ["By Löwdin's projections, Al's p orbital along the axis of Vzz holds 0.97 electrons, and the two across it 0.78 each on average. These counts move charge from anions to cations, so they compare only between sites with like neighbours, and to about 0.03 electron. In our tests an imbalance of under 0.2 electron followed the gradient poorly.", "At Zr and Co, a coarser mesh of k-points may change the gradient by up to a quarter, or by 0.04 × 10²¹ V/m² where it is small.", "The remaining notes are on the crystal's structure and ground state.", "Learned potentials relaxed some other structures of this formula and put them higher, and DFT didn't calculate them, so one may still be lower."]}, "run_times": {"this_property": ["r²SCAN single point with electric field gradients, 2 runs (12 atoms, spin-polarised): 23 s (600 k-points) and 31 s (1,152 k-points) on 16 vCPUs (AMD EPYC).", "r²SCAN single point (12 atoms, 600 k-points, spin-polarised): 31 s on 16 vCPUs (AMD EPYC).", "Together these used 23 vCPU-minutes."]}}